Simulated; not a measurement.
{"formula": "La2TeO6", "space_group": "P2_12_12_1", "property": "infrared spectrum", "method": {"name": "r²SCAN, from the harmonic vibrations at Γ and the Born charges", "program": "dft", "known_error": "In our tests of r²SCAN on 200 measured infrared and Raman lines of 41 crystals, half of the frequencies were within 1.6% and nine in ten within 7%, soft ones worst, but no intensity was compared with a measurement."}, "notes": ["By symmetry, the optical modes are 27A, seen in Raman spectra alone; and 26B1 + 26B2 + 26B3, seen in both Raman and infrared spectra.", "Only a few kinds of bond are examined in naming a mode's motion, so it may also stretch others.", "The lines are at their harmonic, transverse frequencies. Stability away from Γ wasn't calculated. Intensities are areas, averaged over directions and for a mole of the formula as it's written. A relative one has the largest as 100, and is null where symmetry forbids the line. Brackets give the direction of the field that is absorbed. Only the main shares of the kinetic energy are given.", "The values leave out spin–orbit coupling.", "The remaining notes are on the crystal's structure and ground state.", "The gap in r²SCAN is typically 20 to 30% too narrow, by our tests."], "caution": "Some of these results are doubtful; see the notes after them.", "values": {"infrared_active_lines": 78, "strongest_line_cm-1": 433, "its_intensity_km_per_mol": 737, "total_intensity_km_per_mol": 7342, "highest_polar_longitudinal_frequency_cm-1": 726, "lines": [{"frequency_cm-1": 62, "symmetry": "A", "relative_intensity": null, "raman_active": true, "kinetic_energy": "La 50%, Te 28%, O 22%"}, {"frequency_cm-1": 70, "symmetry": "B1 (∥ c)", "relative_intensity": 0, "raman_active": true, "kinetic_energy": "La 71%, Te 17%"}, {"frequency_cm-1": 79, "symmetry": "A", "relative_intensity": null, "raman_active": true, "kinetic_energy": "La 52%, Te 28%, O 21%"}, {"frequency_cm-1": 85, "symmetry": "B2 (∥ b)", "relative_intensity": 0, "raman_active": true, "kinetic_energy": "La 45%, Te 31%, O 24%"}, {"frequency_cm-1": 87, "symmetry": "B1 (∥ c)", "relative_intensity": 0, "raman_active": true, "kinetic_energy": "Te 41%, La 35%, O 23%", "motion": "shifts TeO₆ groups"}, {"frequency_cm-1": 92, "symmetry": "B2 (∥ b)", "relative_intensity": 1, "raman_active": true, "kinetic_energy": "La 80%"}, {"frequency_cm-1": 96, "symmetry": "A", "relative_intensity": null, "raman_active": true, "kinetic_energy": "La 76%"}, {"frequency_cm-1": 99, "symmetry": "B3 (∥ a)", "relative_intensity": 0, "raman_active": true, "kinetic_energy": "La 80%, O 20%"}, {"frequency_cm-1": 101, "symmetry": "A", "relative_intensity": null, "raman_active": true, "kinetic_energy": "La 58%, O 22%, Te 20%"}, {"frequency_cm-1": 106, "symmetry": "B3 (∥ a)", "relative_intensity": 2, "raman_active": true, "kinetic_energy": "La 76%, O 21%"}, {"frequency_cm-1": 107, "symmetry": "B1 (∥ c)", "relative_intensity": 5, "raman_active": true, "kinetic_energy": "La 60%, O 22%, Te 18%"}, {"frequency_cm-1": 109, "symmetry": "A", "relative_intensity": null, "raman_active": true, "kinetic_energy": "La 86%"}, {"frequency_cm-1": 118, "symmetry": "B3 (∥ a)", "relative_intensity": 0, "raman_active": true, "kinetic_energy": "La 50%, Te 29%, O 22%"}, {"frequency_cm-1": 121, "symmetry": "B1 (∥ c)", "relative_intensity": 0, "raman_active": true, "kinetic_energy": "La 94%"}, {"frequency_cm-1": 122, "symmetry": "B2 (∥ b)", "relative_intensity": 3, "raman_active": true, "kinetic_energy": "La 70%"}, {"frequency_cm-1": 124, "symmetry": "B3 (∥ a)", "relative_intensity": 3, "raman_active": true, "kinetic_energy": "La 80%"}, {"frequency_cm-1": 126, "symmetry": "B2 (∥ b)", "relative_intensity": 4, "raman_active": true, "kinetic_energy": "La 47%, O 43%"}, {"frequency_cm-1": 128, "symmetry": "A", "relative_intensity": null, "raman_active": true, "kinetic_energy": "La 48%, O 44%"}, {"frequency_cm-1": 137, "symmetry": "B2 (∥ b)", "relative_intensity": 10, "raman_active": true, "kinetic_energy": "La 78%"}, {"frequency_cm-1": 139, "symmetry": "A", "relative_intensity": null, "raman_active": true, "kinetic_energy": "La 79%"}, {"frequency_cm-1": 143, "symmetry": "B1 (∥ c)", "relative_intensity": 2, "raman_active": true, "kinetic_energy": "O 61%, La 29%"}, {"frequency_cm-1": 143, "symmetry": "B3 (∥ a)", "relative_intensity": 0, "raman_active": true, "kinetic_energy": "O 50%, La 25%, Te 24%"}, {"frequency_cm-1": 147, "symmetry": "B1 (∥ c)", "relative_intensity": 5, "raman_active": true, "kinetic_energy": "O 62%, La 26%"}, {"frequency_cm-1": 151, "symmetry": "B3 (∥ a)", "relative_intensity": 3, "raman_active": true, "kinetic_energy": "La 82%"}, {"frequency_cm-1": 160, "symmetry": "B2 (∥ b)", "relative_intensity": 16, "raman_active": true, "kinetic_energy": "O 64%, La 21%, Te 16%"}, {"frequency_cm-1": 164, "symmetry": "A", "relative_intensity": null, "raman_active": true, "kinetic_energy": "O 49%, La 33%, Te 18%"}, {"frequency_cm-1": 165, "symmetry": "B3 (∥ a)", "relative_intensity": 31, "raman_active": true, "kinetic_energy": "La 46%, O 40%"}, {"frequency_cm-1": 167, "symmetry": "A", "relative_intensity": null, "raman_active": true, "kinetic_energy": "O 55%, La 33%"}, {"frequency_cm-1": 170, "symmetry": "B2 (∥ b)", "relative_intensity": 19, "raman_active": true, "kinetic_energy": "La 52%, O 27%, Te 20%"}, {"frequency_cm-1": 170, "symmetry": "B1 (∥ c)", "relative_intensity": 3, "raman_active": true, "kinetic_energy": "La 63%, O 32%"}, {"frequency_cm-1": 173, "symmetry": "B3 (∥ a)", "relative_intensity": 10, "raman_active": true, "kinetic_energy": "O 44%, Te 41%", "motion": "shifts TeO₆ groups"}, {"frequency_cm-1": 177, "symmetry": "B2 (∥ b)", "relative_intensity": 0, "raman_active": true, "kinetic_energy": "La 90%"}, {"frequency_cm-1": 177, "symmetry": "B1 (∥ c)", "relative_intensity": 0, "raman_active": true, "kinetic_energy": "La 49%, O 41%"}, {"frequency_cm-1": 184, "symmetry": "B1 (∥ c)", "relative_intensity": 30, "raman_active": true, "kinetic_energy": "La 65%, O 19%, Te 16%"}, {"frequency_cm-1": 184, "symmetry": "B2 (∥ b)", "relative_intensity": 0, "raman_active": true, "kinetic_energy": "O 62%, La 20%, Te 19%"}, {"frequency_cm-1": 186, "symmetry": "A", "relative_intensity": null, "raman_active": true, "kinetic_energy": "O 61%, La 32%"}, {"frequency_cm-1": 198, "symmetry": "B3 (∥ a)", "relative_intensity": 9, "raman_active": true, "kinetic_energy": "La 57%, O 33%"}, {"frequency_cm-1": 222, "symmetry": "A", "relative_intensity": null, "raman_active": true, "kinetic_energy": "O 62%, La 19%, Te 18%", "motion": "stretches La–O"}, {"frequency_cm-1": 222, "symmetry": "B1 (∥ c)", "relative_intensity": 30, "raman_active": true, "kinetic_energy": "O 76%, La 16%", "motion": "stretches La–O"}, {"frequency_cm-1": 226, "symmetry": "B3 (∥ a)", "relative_intensity": 0, "raman_active": true, "kinetic_energy": "O 62%, Te 28%"}, {"frequency_cm-1": 231, "symmetry": "B2 (∥ b)", "relative_intensity": 13, "raman_active": true, "kinetic_energy": "O 61%, Te 22%, La 17%", "motion": "stretches La–O"}, {"frequency_cm-1": 235, "symmetry": "A", "relative_intensity": null, "raman_active": true, "kinetic_energy": "O 56%, Te 23%, La 20%", "motion": "stretches La–O"}, {"frequency_cm-1": 241, "symmetry": "B3 (∥ a)", "relative_intensity": 13, "raman_active": true, "kinetic_energy": "O 72%, Te 18%", "motion": "turns TeO₆ groups"}, {"frequency_cm-1": 242, "symmetry": "B2 (∥ b)", "relative_intensity": 0, "raman_active": true, "kinetic_energy": "O 70%, Te 17%"}, {"frequency_cm-1": 246, "symmetry": "B1 (∥ c)", "relative_intensity": 0, "raman_active": true, "kinetic_energy": "O 68%, La 18%", "motion": "stretches La–O"}, {"frequency_cm-1": 275, "symmetry": "B3 (∥ a)", "relative_intensity": 0, "raman_active": true, "kinetic_energy": "O 95%", "motion": "bends TeO₆ groups"}, {"frequency_cm-1": 278, "symmetry": "B1 (∥ c)", "relative_intensity": 2, "raman_active": true, "kinetic_energy": "O 92%", "motion": "bends TeO₆ groups"}, {"frequency_cm-1": 289, "symmetry": "A", "relative_intensity": null, "raman_active": true, "kinetic_energy": "O 97%", "motion": "bends TeO₆ groups"}, {"frequency_cm-1": 294, "symmetry": "B2 (∥ b)", "relative_intensity": 0, "raman_active": true, "kinetic_energy": "O 95%", "motion": "bends TeO₆ groups"}, {"frequency_cm-1": 299, "symmetry": "A", "relative_intensity": null, "raman_active": true, "kinetic_energy": "O 91%", "motion": "bends TeO₆ groups"}, {"frequency_cm-1": 305, "symmetry": "B2 (∥ b)", "relative_intensity": 0, "raman_active": true, "kinetic_energy": "O 95%", "motion": "bends TeO₆ groups"}, {"frequency_cm-1": 306, "symmetry": "B1 (∥ c)", "relative_intensity": 1, "raman_active": true, "kinetic_energy": "O 91%", "motion": "bends TeO₆ groups"}, {"frequency_cm-1": 307, "symmetry": "B2 (∥ b)", "relative_intensity": 2, "raman_active": true, "kinetic_energy": "O 94%", "motion": "bends TeO₆ groups"}, {"frequency_cm-1": 308, "symmetry": "B3 (∥ a)", "relative_intensity": 3, "raman_active": true, "kinetic_energy": "O 98%", "motion": "bends TeO₆ groups"}, {"frequency_cm-1": 311, "symmetry": "B3 (∥ a)", "relative_intensity": 0, "raman_active": true, "kinetic_energy": "O 90%", "motion": "bends TeO₆ groups"}, {"frequency_cm-1": 321, "symmetry": "A", "relative_intensity": null, "raman_active": true, "kinetic_energy": "O 99%", "motion": "bends TeO₆ groups"}, {"frequency_cm-1": 325, "symmetry": "B1 (∥ c)", "relative_intensity": 2, "raman_active": true, "kinetic_energy": "O 89%", "motion": "bends TeO₆ groups"}, {"frequency_cm-1": 348, "symmetry": "B2 (∥ b)", "relative_intensity": 40, "raman_active": true, "kinetic_energy": "O 85%", "motion": "bends TeO₆ groups"}, {"frequency_cm-1": 351, "symmetry": "A", "relative_intensity": null, "raman_active": true, "kinetic_energy": "O 85%", "motion": "bends TeO₆ groups"}, {"frequency_cm-1": 365, "symmetry": "B3 (∥ a)", "relative_intensity": 93, "raman_active": true, "kinetic_energy": "O 77%, Te 22%", "motion": "bends TeO₆ groups"}, {"frequency_cm-1": 368, "symmetry": "B1 (∥ c)", "relative_intensity": 38, "raman_active": true, "kinetic_energy": "O 74%, Te 24%", "motion": "bends TeO₆ groups"}, {"frequency_cm-1": 375, "symmetry": "B2 (∥ b)", "relative_intensity": 21, "raman_active": true, "kinetic_energy": "O 76%, Te 23%", "motion": "bends TeO₆ groups"}, {"frequency_cm-1": 376, "symmetry": "A", "relative_intensity": null, "raman_active": true, "kinetic_energy": "O 75%, Te 24%", "motion": "bends TeO₆ groups"}, {"frequency_cm-1": 385, "symmetry": "B3 (∥ a)", "relative_intensity": 12, "raman_active": true, "kinetic_energy": "O 96%", "motion": "bends TeO₆ groups"}, {"frequency_cm-1": 390, "symmetry": "B1 (∥ c)", "relative_intensity": 54, "raman_active": true, "kinetic_energy": "O 76%, Te 23%", "motion": "bends TeO₆ groups"}, {"frequency_cm-1": 402, "symmetry": "A", "relative_intensity": null, "raman_active": true, "kinetic_energy": "O 72%, Te 26%", "motion": "bends TeO₆ groups"}, {"frequency_cm-1": 409, "symmetry": "B1 (∥ c)", "relative_intensity": 42, "raman_active": true, "kinetic_energy": "O 84%", "motion": "bends TeO₆ groups"}, {"frequency_cm-1": 428, "symmetry": "B3 (∥ a)", "relative_intensity": 27, "raman_active": true, "kinetic_energy": "O 88%", "motion": "bends TeO₆ groups"}, {"frequency_cm-1": 433, "symmetry": "B2 (∥ b)", "relative_intensity": 100, "raman_active": true, "kinetic_energy": "O 85%", "motion": "bends TeO₆ groups"}, {"frequency_cm-1": 440, "symmetry": "B1 (∥ c)", "relative_intensity": 18, "raman_active": true, "kinetic_energy": "O 86%", "motion": "bends TeO₆ groups"}, {"frequency_cm-1": 450, "symmetry": "A", "relative_intensity": null, "raman_active": true, "kinetic_energy": "O 95%", "motion": "bends TeO₆ groups"}, {"frequency_cm-1": 452, "symmetry": "B2 (∥ b)", "relative_intensity": 2, "raman_active": true, "kinetic_energy": "O 90%", "motion": "bends TeO₆ groups"}, {"frequency_cm-1": 460, "symmetry": "B3 (∥ a)", "relative_intensity": 34, "raman_active": true, "kinetic_energy": "O 96%", "motion": "bends TeO₆ groups"}, {"frequency_cm-1": 462, "symmetry": "A", "relative_intensity": null, "raman_active": true, "kinetic_energy": "O 92%", "motion": "bends TeO₆ groups"}, {"frequency_cm-1": 482, "symmetry": "B2 (∥ b)", "relative_intensity": 7, "raman_active": true, "kinetic_energy": "O 95%", "motion": "bends TeO₆ groups"}, {"frequency_cm-1": 482, "symmetry": "B1 (∥ c)", "relative_intensity": 17, "raman_active": true, "kinetic_energy": "O 97%", "motion": "bends TeO₆ groups"}, {"frequency_cm-1": 493, "symmetry": "A", "relative_intensity": null, "raman_active": true, "kinetic_energy": "O 94%", "motion": "stretches Te–O antisymmetrically"}, {"frequency_cm-1": 501, "symmetry": "B3 (∥ a)", "relative_intensity": 13, "raman_active": true, "kinetic_energy": "O 95%", "motion": "bends TeO₆ groups"}, {"frequency_cm-1": 521, "symmetry": "B1 (∥ c)", "relative_intensity": 5, "raman_active": true, "kinetic_energy": "O 96%", "motion": "bends TeO₆ groups"}, {"frequency_cm-1": 521, "symmetry": "B3 (∥ a)", "relative_intensity": 1, "raman_active": true, "kinetic_energy": "O 98%", "motion": "bends TeO₆ groups"}, {"frequency_cm-1": 527, "symmetry": "A", "relative_intensity": null, "raman_active": true, "kinetic_energy": "O 99%", "motion": "stretches Te–O antisymmetrically"}, {"frequency_cm-1": 528, "symmetry": "B3 (∥ a)", "relative_intensity": 22, "raman_active": true, "kinetic_energy": "O 94%", "motion": "stretches La–O"}, {"frequency_cm-1": 534, "symmetry": "B2 (∥ b)", "relative_intensity": 4, "raman_active": true, "kinetic_energy": "O 97%", "motion": "bends TeO₆ groups"}, {"frequency_cm-1": 554, "symmetry": "B1 (∥ c)", "relative_intensity": 3, "raman_active": true, "kinetic_energy": "O 98%", "motion": "stretches Te–O antisymmetrically"}, {"frequency_cm-1": 558, "symmetry": "B3 (∥ a)", "relative_intensity": 0, "raman_active": true, "kinetic_energy": "O 100%", "motion": "stretches Te–O antisymmetrically"}, {"frequency_cm-1": 559, "symmetry": "B2 (∥ b)", "relative_intensity": 0, "raman_active": true, "kinetic_energy": "O 98%", "motion": "stretches Te–O antisymmetrically"}, {"frequency_cm-1": 577, "symmetry": "B2 (∥ b)", "relative_intensity": 12, "raman_active": true, "kinetic_energy": "O 98%", "motion": "stretches Te–O antisymmetrically"}, {"frequency_cm-1": 579, "symmetry": "B1 (∥ c)", "relative_intensity": 2, "raman_active": true, "kinetic_energy": "O 99%", "motion": "stretches Te–O antisymmetrically"}, {"frequency_cm-1": 589, "symmetry": "A", "relative_intensity": null, "raman_active": true, "kinetic_energy": "O 96%", "motion": "stretches Te–O antisymmetrically"}, {"frequency_cm-1": 606, "symmetry": "A", "relative_intensity": null, "raman_active": true, "kinetic_energy": "O 93%", "motion": "stretches Te–O antisymmetrically"}, {"frequency_cm-1": 609, "symmetry": "B2 (∥ b)", "relative_intensity": 27, "raman_active": true, "kinetic_energy": "O 95%", "motion": "stretches Te–O antisymmetrically"}, {"frequency_cm-1": 610, "symmetry": "B3 (∥ a)", "relative_intensity": 69, "raman_active": true, "kinetic_energy": "O 94%", "motion": "stretches Te–O antisymmetrically"}, {"frequency_cm-1": 617, "symmetry": "B1 (∥ c)", "relative_intensity": 0, "raman_active": true, "kinetic_energy": "O 93%", "motion": "stretches Te–O antisymmetrically"}, {"frequency_cm-1": 621, "symmetry": "A", "relative_intensity": null, "raman_active": true, "kinetic_energy": "O 93%", "motion": "stretches Te–O antisymmetrically"}, {"frequency_cm-1": 621, "symmetry": "B2 (∥ b)", "relative_intensity": 34, "raman_active": true, "kinetic_energy": "O 91%", "motion": "stretches Te–O antisymmetrically"}, {"frequency_cm-1": 636, "symmetry": "B1 (∥ c)", "relative_intensity": 38, "raman_active": true, "kinetic_energy": "O 90%", "motion": "stretches Te–O antisymmetrically"}, {"frequency_cm-1": 646, "symmetry": "A", "relative_intensity": null, "raman_active": true, "kinetic_energy": "O 92%", "motion": "stretches Te–O antisymmetrically"}, {"frequency_cm-1": 648, "symmetry": "B1 (∥ c)", "relative_intensity": 20, "raman_active": true, "kinetic_energy": "O 94%", "motion": "stretches Te–O antisymmetrically"}, {"frequency_cm-1": 653, "symmetry": "B2 (∥ b)", "relative_intensity": 5, "raman_active": true, "kinetic_energy": "O 88%", "motion": "stretches Te–O antisymmetrically"}, {"frequency_cm-1": 679, "symmetry": "B3 (∥ a)", "relative_intensity": 0, "raman_active": true, "kinetic_energy": "O 94%", "motion": "stretches Te–O"}, {"frequency_cm-1": 687, "symmetry": "B3 (∥ a)", "relative_intensity": 0, "raman_active": true, "kinetic_energy": "O 85%", "motion": "stretches Te–O antisymmetrically"}, {"frequency_cm-1": 702, "symmetry": "B1 (∥ c)", "relative_intensity": 8, "raman_active": true, "kinetic_energy": "O 99%", "motion": "stretches Te–O symmetrically"}, {"frequency_cm-1": 703, "symmetry": "A", "relative_intensity": null, "raman_active": true, "kinetic_energy": "O 100%", "motion": "stretches Te–O symmetrically"}, {"frequency_cm-1": 708, "symmetry": "B2 (∥ b)", "relative_intensity": 2, "raman_active": true, "kinetic_energy": "O 98%", "motion": "stretches Te–O symmetrically"}, {"frequency_cm-1": 723, "symmetry": "B3 (∥ a)", "relative_intensity": 1, "raman_active": true, "kinetic_energy": "O 93%", "motion": "stretches Te–O"}]}, "structure": {"cell": {"a": 5.527, "b": 9.481, "c": 10.396}, "sites": [["La", "4a", 0.0266, 0.1049, 0.4555], ["La", "4a", 0.0283, 0.2179, 0.8588], ["Te", "4a", 0.0407, 0.496, 0.3603], ["O", "4a", 0.0671, 0.8535, 0.0202], ["O", "4a", 0.1678, 0.9462, 0.2788], ["O", "4a", 0.176, 0.6341, 0.2472], ["O", "4a", 0.2018, 0.6371, 0.8252], ["O", "4a", 0.2157, 0.1115, 0.064], ["O", "4a", 0.2469, 0.5843, 0.491]], "relaxed_in": "r²SCAN", "starting_structure": "a calculated one from the Materials Project"}, "ground_state": {"method": "r²SCAN", "program": "dft", "energy_above_hull_meV_per_atom": 0, "magnetic_order": "none"}, "notes_on_the_results": {"notes": ["The second strongest line, at 365 cm⁻¹, is 93% as strong as the strongest, so a small error could make them change places.", "The Born charges, as means over directions and each element's atoms, are 4.19 for La, 5.10 for Te and −2.25 for O. A line's dipole needn't follow from the mean Born charges, since their principal values run from −3.20 to −1.15 for O.", "The remaining notes are on the crystal's structure and ground state.", "Learned potentials relaxed some other structures of this formula and put them higher, and DFT didn't calculate them, so one may still be lower."]}, "run_times": {"this_property": ["r²SCAN DFPT Γ-point phonons, permittivity and Born charges with their ground state (36 atoms, 24 k-points, further k-points of its own for the field's response): 4.5 min on 16 vCPUs (AMD EPYC)."]}}